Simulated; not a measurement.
{"formula": "K(HF)(H2PO4)", "space_group": "P2_1/c", "property": "effective masses", "method": {"name": "r²SCAN without spin–orbit coupling or phonons, as the bare bands' conductivity masses, averaged over each edge's carriers at 300 K", "program": "The DFT code and BoltzTraP2 26.3.1", "known_error": "We have no test on bands as narrow as its holes', whose masses depend strongly on the functional, and whose real carriers often hop as small polarons, while in our tests the electrons' masses of 12 semiconductors were 8% off HSE06's."}, "notes": ["A carrier's mass is the harmonic mean over directions.", "The distance to the next band is the least at one k-point, among the states within 0.1 eV of the edge.", "A density-of-states mass gives the effective density of states at 300 K, and can lie under the conductivity mass where a band isn't parabolic.", "Values are capped at 50 mₑ. A heavier mass is only rough, and the interpolation's noise can make it far too light.", "Coordinates of k are in the reciprocal axes of the conventional cell.", "The remaining notes are on the crystal's structure and ground state.", "The gap in r²SCAN is typically 20 to 30% too narrow, by our tests."], "values": {"electron_mass_mₑ": 0.54, "electron_masses_by_direction_mₑ": {"at 18° from c": 0.51, "along b": 0.53, "at 18° from the normal to the bc plane": 0.56}, "electron_density_of_states_mass_mₑ": 0.53, "effective_density_of_conduction_states_at_300_K_per_cm3": 9.7e+18, "conduction_bottom_at": "Γ", "distance_to_the_next_conduction_band_eV": 1.62, "hole_mass_mₑ": "over 50", "hole_masses_by_direction_mₑ": {"at 2° from c": 31, "along b": 47, "at 2° from the normal to the bc plane": "over 50"}, "hole_density_of_states_mass_mₑ": 35, "effective_density_of_valence_states_at_300_K_per_cm3": 5.2e+21, "valence_top_at": "near k = (0.15, 0, −0.23)", "distance_to_the_next_valence_band_eV": 0.0}, "structure": {"cell": {"a": 6.418, "b": 7.573, "c": 9.455, "beta": 101.02}, "sites": [["K", "4e", 0.1519, 0.2263, 0.0474], ["H", "4e", 0.1066, 0.5218, 0.2365], ["H", "4e", 0.3721, 0.6724, 0.4647], ["H", "4e", 0.398, -0.0154, 0.3394], ["P", "4e", 0.3844, 0.7056, 0.1709], ["O", "4e", 0.2009, 0.578, 0.1294], ["O", "4e", 0.3601, 0.6326, 0.564], ["O", "4e", 0.4012, 0.1173, 0.3507], ["O", "4e", 0.4085, 0.7207, 0.8218], ["F", "4e", 0.0351, 0.0286, 0.8164]], "relaxed_in": "r²SCAN", "starting_structure": "a measured one from the Crystallography Open Database"}, "ground_state": {"method": "r²SCAN", "program": "dft", "energy_above_hull_meV_per_atom": 0, "magnetic_order": "none"}, "notes_on_the_results": {"notes": ["The valence band comes within 0.02 eV of its top at Γ too.", "Holes, whose edge lies at a point near k = (0.15, 0, −0.23): 31.1 mₑ at 2° from c, 47.3 along b and 190 at 2° from the normal to the bc plane, with a harmonic mean of 51. Their band comes within 0.02 eV of that edge at Γ, where the gap counts as direct. Their density-of-states mass, with all bands and valleys, is 34.8 mₑ. At the edge's own wavevector, the next band lies 0.02 eV lower. Among the states within 0.1 eV of the edge, that vertical distance falls to zero.", "The interpolation failed our checks on a uniform k-mesh of 126 points, so these masses are from one of 336, with any finer points near the band edges."]}, "run_times": {"this_property": ["r²SCAN single point with band energies, 10 runs (40 atoms, 24 k-points): from 12 s (bands at 44 k-points) to 41 s (bands at 320 k-points) on 16 vCPUs (AMD EPYC), summing to 5.2 min.", "r²SCAN single point with band energies, 2 runs (40 atoms, 24 k-points, bands at 1 k-point): 14 to 15 s each on 4 vCPUs (AMD EPYC).", "BoltzTraP2, band interpolation and Boltzmann transport, 2 runs (40 atoms, 9 bands): 7 s (295 irreducible k-points) and 14 s (879 irreducible k-points) on 4 vCPUs (AMD EPYC).", "Together these used 86 vCPU-minutes."]}}